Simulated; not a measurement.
{"formula": "C7H2Ag2O6", "space_group": "C2/c", "property": "Seebeck coefficient against doping and temperature", "of": {"carriers": "holes"}, "method": {"name": "Boltzmann equation at a constant relaxation time, on r²SCAN's bands with spin–orbit coupling and without rVV10", "program": "The DFT code and BoltzTraP2 26.3.1", "known_error": "In our only tests with gaps over 1 eV in r²SCAN, on three oxides and TiCoSb, whose gaps reach 2.2 eV, it fell short of all 14 measured coefficients, typically by a third. Our checks add no k-points between the lines that a note describes, so a value can occasionally be off by several times what they show, above all where many bands cross near an edge, as in a supercell."}, "notes": ["Each mass is that of one parabolic band with as many holes and the same conductivity or Seebeck coefficient.", "The values without an axis are for grains of all orientations side by side. In so low a symmetry the axes are the conductivity's principal ones, which are found anew at each doping and temperature.", "While one sign of carrier conducts, the coefficient depends on how the relaxation time changes with energy, and not on its length. The second set of values has scattering in proportion to the density of states, which in doped crystals missed measurements by more, nearly always falling short, and sometimes had the wrong sign.", "The highest power factor is sought among the dopings of 10¹⁷ to 10²¹ per cm³ that give the coefficient the carriers' own sign, and leave the Fermi level within 0.5 eV of the gap.", "Doping only moves the Fermi level in the static crystal's bands, which is crude at 10²¹ per cm³. Phonon drag and polarons are left out, and whether the crystal can be so doped or so heated isn't calculated.", "The remaining notes are on the crystal's structure and ground state.", "r²SCAN+rVV10 puts Cu's and Ag's filled d levels too high, so such a compound's gap is typically 0.8 to 1.5 eV too narrow, and can close."], "structure": {"cell": {"a": 3.918, "b": 16.32, "c": 11.227, "beta": 97.4}, "sites": [["Ag", "8f", 0.1927, 0.2039, 0.3825], ["H", "8f", 0.2626, 0.4719, 0.5897], ["C", "4e", 0, 0.5452, 0.25], ["C", "8f", 0.1426, 0.4154, 0.1653], ["C", "8f", 0.1425, 0.4982, 0.1598], ["C", "8f", 0.18, 0.1424, 0.9112], ["O", "4e", 0, 0.3744, 0.25], ["O", "4e", 0, 0.6225, 0.25], ["O", "8f", 0.0453, 0.1116, 0.9959], ["O", "8f", 0.1707, 0.2163, 0.8783]], "relaxed_in": "r²SCAN+rVV10", "starting_structure": "a measured one from the Crystallography Open Database"}, "values": {"net_doping_per_cm3": [1e+18, 1e+19, 1e+20, 1e+21], "seebeck_coefficient_microvolt_per_K": {"300 K": [614, 416, 225, 79], "600 K": [709, 511, 315, 134], "900 K": [756, 557, 360, 168]}, "seebeck_coefficient_with_scattering_by_density_of_states_microvolt_per_K": {"300 K": [553, 356, 163, 11], "600 K": [645, 447, 251, 77], "900 K": [703, 505, 308, 123]}, "seebeck_coefficient_by_axis_microvolt_per_K": {"best conducting": {"300 K": [606, 408, 219, 102], "600 K": [729, 531, 336, 162], "900 K": [779, 581, 383, 191]}, "second": {"300 K": [622, 425, 233, 71], "600 K": [698, 500, 302, 109], "900 K": [731, 532, 334, 134]}, "third": {"300 K": [615, 417, 223, 30], "600 K": [683, 485, 286, 99], "900 K": [733, 535, 337, 152]}}, "conductivity_over_relaxation_time_1e18_per_ohm_m_s": {"300 K": [0.0091, 0.091, 0.87, 5.7], "600 K": [0.0058, 0.058, 0.56, 4.4], "900 K": [0.0042, 0.042, 0.41, 3.5]}, "conductivity_over_relaxation_time_by_axis_1e18_per_ohm_m_s": {"best conducting": {"300 K": [0.012, 0.12, 1.1, 7.7], "600 K": [0.008, 0.08, 0.78, 6.7], "900 K": [0.0064, 0.064, 0.63, 5.8]}, "second": {"300 K": [0.0096, 0.095, 0.92, 6.6], "600 K": [0.0061, 0.061, 0.59, 4.4], "900 K": [0.004, 0.04, 0.39, 3.1]}, "third": {"300 K": [0.0057, 0.057, 0.54, 2.7], "600 K": [0.0033, 0.033, 0.32, 2.0], "900 K": [0.0021, 0.021, 0.2, 1.5]}}, "undoped_seebeck_coefficient_microvolt_per_K": {"900 K": 423}, "undoped_seebeck_coefficient_with_scattering_by_density_of_states_microvolt_per_K": {"900 K": 733}, "undoped_seebeck_coefficient_by_axis_microvolt_per_K": {"best conducting": {"900 K": 241}, "second": {"900 K": 876}, "third": {"900 K": 377}}, "undoped_conductivity_over_relaxation_time_1e18_per_ohm_m_s": {"900 K": 6.5e-05}, "undoped_conductivity_over_relaxation_time_by_axis_1e18_per_ohm_m_s": {"best conducting": {"900 K": 0.00011}, "second": {"900 K": 4.8e-05}, "third": {"900 K": 3.3e-05}}, "undoped_carriers_of_each_sign_per_cm3": {"900 K": 1.1e+16}, "fermi_level_below_the_valence_band_top_eV": {"300 K": [-0.12, -0.06, 0.0, 0.1], "600 K": [-0.32, -0.2, -0.07, 0.07], "900 K": [-0.53, -0.35, -0.17, 0.03]}, "conductivity_mass_in_electron_masses": {"300 K": [3.1, 3.1, 3.3, 5.0], "600 K": [4.8, 4.9, 5.0, 6.4], "900 K": [6.7, 6.8, 6.9, 8.1]}, "seebeck_mass_in_electron_masses": {"300 K": [2.5, 2.5, 2.6, 2.7], "600 K": [2.7, 2.7, 2.7, 2.6], "900 K": [2.5, 2.5, 2.5, 2.4]}, "highest_power_factor_over_relaxation_time_1e10_W_per_m_K2_s": {"300 K": 4.9, "600 K": 8.6, "900 K": 9.9}, "doping_at_that_power_factor_per_cm3": {"300 K": 2e+20, "600 K": 6e+20, "900 K": 8e+20}, "seebeck_coefficient_at_that_power_factor_microvolt_per_K": {"300 K": 159, "600 K": 176, "900 K": 187}, "gap_of_these_bands_eV": 1.88}, "ground_state": {"method": "r²SCAN+rVV10", "program": "dft", "energy_above_hull_meV_per_atom": 276, "magnetic_order": "none"}, "notes_on_the_results": {"notes": ["The bands have a gap of 1.88 eV, against a gap of 1.90 eV without spin–orbit coupling.", "Within 0.3 eV of their top, the valence bands have maxima at Γ (one valley) and at the zone-boundary point k = (0, 0, 0.5) (one valley, 0.11 eV lower). Here k is in the reciprocal axes of the conventional cell. Valleys with a barrier of under 15 meV between them count as one. Where two bands cross, the interpolation can make the crossing look like a valley.", "The sums count the calculated bands' states within 1.2 eV of the band edges, with BoltzTraP2's limit on the Fermi function's argument (fd._FD_XMAX) set to 60. For the second set, our script finds the mean squared velocity at each energy in bins of 0.005 meV, on up to eight randomly shifted k-meshes.", "BoltzTraP2 interpolated the bands from 287 k-points that symmetry leaves distinct, and misses further points near the edges by about 1 meV. The crystal's lattice planes lie up to 11.1 Å apart, so each k-point near a band edge was put on a line of 12 across the zone, at right angles to those planes. As a check, the sums were repeated with lines of half as many, and with a Fourier series that is smoother from one line to the next, each time with other random shifts. That changes the given tables of Seebeck coefficients and conductivities by 5% or less, with a coefficient's size taken as at least 86 μV/K and at most 500.", "The undoped values hang on the gap, and the coefficient above all on the assumption that electrons and holes have the same relaxation time. At 900 K they hold only for a perfect crystal, since a real one's defects can outnumber so few carriers. At 300 and 600 K so few carriers cross the gap that they aren't given.", "The remaining notes are on the crystal's structure and ground state.", "Its volume ends 6% smaller and its cell's c ends 6% shorter than in the measured structure from which it began."]}, "run_times": {"this_property": ["r²SCAN single point (34 atoms, 24 k-points): 12 s on 4 vCPUs (AMD EPYC).", "r²SCAN single point (34 atoms, 120 k-points): 15 s on 16 vCPUs (AMD EPYC).", "r²SCAN single point with band energies, 3 runs (34 atoms, 24 k-points): from 9 s (bands at 30 k-points) to 18 s (bands at 84 k-points) on 16 vCPUs (AMD EPYC), summing to 39 s.", "r²SCAN+SOC single point with band energies, 2 runs (34 atoms, 24 k-points): 31 s (bands at 39 k-points) and 33 s (bands at 71 k-points) on 16 vCPUs.", "r²SCAN+SOC single point with band energies, 2 runs (34 atoms, 24 k-points): 2.8 min (bands at 111 k-points) and 3.2 min (bands at 112 k-points) on 16 vCPUs (Intel Xeon).", "BoltzTraP2, band interpolation and Boltzmann transport, 3 runs (34 atoms, 14 bands): from 10 s (146 irreducible k-points) to 16 s (287 irreducible k-points) on 4 vCPUs (AMD EPYC), summing to 37 s.", "BoltzTraP2, band interpolation and search for valleys (34 atoms, 14 bands, 70 irreducible k-points): 2 s on 4 vCPUs (Intel Xeon).", "Together these used 2.2 vCPU-hours."]}}